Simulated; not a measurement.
{"formula": "Lu2O2Se", "space_group": "P-3m1", "property": "effective masses", "method": {"name": "r²SCAN without spin–orbit coupling or phonons, as the bare bands' conductivity masses, averaged over each edge's carriers at 300 K", "program": "The DFT code and BoltzTraP2 26.3.1", "known_error": "In our tests against HSE06 with spin–orbit coupling, r²SCAN's mean masses were 8% off for the electrons of 12 semiconductors and 13% off for the holes of nine, which were mostly too light."}, "notes": ["A carrier's mass is the harmonic mean over directions.", "The distance to the next band is the least at one k-point, among the states within 0.1 eV of the edge.", "r²SCAN puts lutetium's filled 4f level too high, so it may form the valence top here or mix into it, where a real crystal's doesn't.", "The remaining notes are on the crystal's structure and ground state.", "The gap in r²SCAN is typically 20 to 30% too narrow, by our tests."], "values": {"electron_mass_mₑ": 0.46, "electron_masses_by_direction_mₑ": {"in the ab plane": 0.46, "along c": 0.47}, "electron_density_of_states_mass_mₑ": 0.49, "effective_density_of_conduction_states_at_300_K_per_cm3": 8.7e+18, "conduction_bottom_at": "Γ", "distance_to_the_next_conduction_band_eV": 1.82, "hole_mass_mₑ": 0.72, "hole_masses_by_direction_mₑ": {"in the ab plane": 0.5, "along c": 5.5}, "hole_density_of_states_mass_mₑ": 2.0, "effective_density_of_valence_states_at_300_K_per_cm3": 7.3e+19, "valence_top_at": "A", "distance_to_the_next_valence_band_eV": 0.0}, "structure": {"cell": {"a": 3.742, "c": 6.68}, "sites": [["Lu", "2d", "1/3", "2/3", 0.2915], ["O", "2d", "1/3", "2/3", 0.6257], ["Se", "1a", 0, 0, 0]], "relaxed_in": "r²SCAN", "starting_structure": "a calculated one from the Materials Project"}, "ground_state": {"method": "r²SCAN", "program": "dft", "energy_above_hull_meV_per_atom": 0, "magnetic_order": "none"}, "notes_on_the_results": {"notes": ["Two bands meet at the valence top, to within 5 meV."]}, "run_times": {"this_property": ["r²SCAN single point with band energies, 6 runs (5 atoms, 144 k-points): from 6 s (bands at 320 k-points) to 16 s (bands at 211 k-points) on 4 vCPUs, summing to 64 s.", "BoltzTraP2, band interpolation and Boltzmann transport (5 atoms, 3 bands, 428 irreducible k-points): 40 s on 4 vCPUs (Intel Xeon).", "Together these used 6.9 vCPU-minutes."]}}